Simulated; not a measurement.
{"title": "First ligand exchange, on amorphous SiO₂ with 4.1 OH per nm²: SiMe₃(NEt₂) binds at O–H and loses Me as CH₄", "sort": "first ligand exchange", "process": "Steps of this sort occur in an inhibitor's adsorption for area-selective deposition. These molecules and this surface are one of many combinations that were calculated for comparison, and need not be a working process.", "equation": "O–H* + SiMe₃(NEt₂) → O–SiMe₂(NEt₂)* + CH₄", "notation": "A star marks what is bound to the surface. Me is methyl and NEt₂ is diethylamido.", "surface": "amorphous SiO₂ with 4.1 OH per nm²", "molecules": ["SiMe₃(NEt₂), (diethylamino)trimethylsilane", "CH₄, methane"], "series": [{"series": "on several surfaces: SiMe₃(NEt₂) binds at X–H and loses Me as CH₄", "what_changes": "the surface", "here": "amorphous SiO₂ with 4.1 OH per nm²"}, {"series": "on amorphous SiO₂ with 4.1 OH per nm²: Si(NEt₂)L₃ binds at O–H and loses L as HL", "what_changes": "the ligand L", "here": "Me"}, {"series": "on amorphous SiO₂ with 4.1 OH per nm²: a precursor of Si binds at O–H and loses Me as CH₄", "what_changes": "the rest of the precursor", "here": "SiMe₃(NEt₂)"}, {"series": "on amorphous SiO₂ with 4.1 OH per nm²: SiMe₃(NEt₂) binds at O–H and loses L as HL", "what_changes": "which ligand L reacts", "here": "Me"}], "method": {"slab": "The slab was cut from a glass that the learned potential PET-MAD-S 1.6 quenched from the melt, and that r²SCAN+rVV10 relaxed to zero stress. Its lower part is held, and the cut bonds there are capped with H or OH. That potential chose which silanols to condense, and annealed the top, and r²SCAN+rVV10 then chose among several forms. This is one patch of 1.5 nm² of one glass, whose sites differ from each other and from other patches'. It has strained small rings, and hollows about 5 Å deep. For this record DFT relaxed all but the 34 held atoms of the slab's 101 (Si₂₉H₁₂O₆₀), in a periodic cell of 12.05 by 12.04 Å at 91° (1.45 nm²) that is 27.5 Å high.", "dft": "Plane-wave PAW DFT in our DFT code, with a cutoff of 540 eV (around which the plane waves fade out), the Γ point alone, Gaussian smearing of 0.01 eV and a dipole correction. Each gas is one molecule in a box, at the same cutoff. Structures were converged on r²SCAN+rVV10's own forces, to 0.03 eV/Å unless a doubt says otherwise, by our optimiser, in which a learned potential only chooses the next point. Each energy is then a single point with a search for lower electronic states, magnetic ones included. The values in HSE06-D3(BJ), rev-vdW-DF2, RPBE and ωB97M-V are such single points on r²SCAN+rVV10's structures, and not those methods' own minima or saddles. RPBE has no dispersion term, so can put a state that dispersion binds, as it does a large adsorbed molecule, far too high.", "search": "Paths were searched with the potential PET-MAD (PET-MAD-S 1.6, learned from r²SCAN without spin), with D3(BJ) added. From 14 choices of reacting atoms it relaxed 283 poses with the bonds half made, tried to climb from 38 of them to saddles, and drove the bonds from 20 other starts, and found 46 paths, repeats included. The choices were of these sorts: at an OH bonded to one Si, with that group's own hydrogen; at an OH bonded to one Si, whose proton is passed on by an OH bonded to one Si. A second learned potential made 190 further searches for saddles and relaxed 200 poses of the adsorbed gas. 4 of the lowest paths were then tried in DFT. The record gives one that runs downhill from the gas if there is one, and otherwise the lowest, preferring those without side reactions. Each saddle has a negative curvature in DFT, and was followed down on both sides. A lower path, or another reaction altogether, may exist. Any barrier between the gas and the path's start wasn't searched for in DFT.", "clusters": "A value “on a cluster” is the slab's in ωB97M-V, plus the named method's less ωB97M-V's on C7H23NOSi2, which is cut from each structure around the reacting atoms, with H on its 3 cut bonds. A gas is its own cluster. Those runs are our DFT code's, all-electron and scalar-relativistic, with the functionals in x2c-TZVPPall with added diffuse functions, and with no counterpoise correction. CCSD(T) is on restricted Hartree–Fock orbitals, with a frozen core and frozen natural orbitals, in x2c-TZVPPall, and MP2 adds the step to x2c-QZVPPall with diffuse functions, without extrapolating. Whatever the cluster leaves out, such as most of a molecule's binding by dispersion, stays the hybrid's. As a test of the cut, the change from r²SCAN+rVV10 to ωB97M-V in the barrier differs by 0.08 eV between cluster and slab, or 5% of that value.", "zero_point_terms": "They are harmonic, from the vibrations of 17 atoms at and around the reacting bonds, with all the others held. Each is for r²SCAN+rVV10's own states, and needn't suit a method whose value is between others. None is given for a value whose free molecule isn't wholly among those atoms.", "warnings": "The optimiser's points go through the program's interface for dynamics, which can warn of a trajectory's energy whenever the search jumps to an unrelated structure. A real change of electronic state at a given structure shows against its single point, and is then listed as a doubt."}, "known_errors": ["This sort of step missed our check against measurements. Against 4 measured apparent activation energies, of silanes with silica's OH and of water with Al–CH₃, with zero-point terms added, r²SCAN+rVV10 was off by 0.27 eV on average (31% of their mean size), and too low in 2. On the same structures the error was 0.26 eV (30%) in HSE06-D3(BJ), 0.28 eV (33%) in rev-vdW-DF2, 0.48 eV (56%) in RPBE. Of 5 differences over 0.3 eV between those cases, r²SCAN+rVV10 had the right sign in 3, and was off by 0.45 eV (55%) on average. One reference was measured in supercritical CO₂, and one is our slope through two measured rates. No barrier of a metal precursor, or on a nitride, was checked. As a rough test of energies, one molecule's ligand exchanges in r²SCAN+rVV10 released this share of a whole cycle's measured heat, which includes the film's condensation: 72% for Al₂O₃.", "In 97 random steps of this kind, searched with one potential, a second search with twice the tries found a path more than 0.1 eV lower, or one with no barrier, in 16, where barriers averaged 0.9 eV. Three slower ones hadn't ended, and neither search can find a mechanism that wasn't among its routes.", "On our structures, mostly of non-metals, VASP's single points repeated 133 of r²SCAN+rVV10's barriers to 0.008 eV on average (1% of their mean size), and 159 reaction energies to 0.012 eV (1%). A finer k-mesh moved such values by under 0.01 eV on average (under 1%), and by 0.17 eV at most.", "Energies are electronic ones, extrapolated to no smearing, with no zero-point, thermal or entropy terms and no spin–orbit coupling. They hold for this slab and coverage, and the slab's size wasn't varied for this case."], "reacting_bonds": {"site_and_mechanism": "at an OH bonded to one Si, with that group's own hydrogen", "bonds_to_form": ["H99–C103", "Si102–O98"], "bonds_to_break": ["O98–H99", "Si102–C103"]}, "outcome": "One saddle was found on the path.", "values": [{"quantity": "barrier", "definition": "The energy of the saddle less that of the adsorbed complex. The path itself starts 0.24 eV above the latter, and no barrier between those two was calculated.", "eV": {"r²SCAN+rVV10": 1.53, "CCSD(T) on a cluster": 1.75, "HSE06-D3(BJ)": 1.55, "rev-vdW-DF2": 1.42, "RPBE": 1.61, "ωB97M-V": 1.64}, "agreement": "The slab's 4 methods with dispersion span 0.22 eV, or 14% of r²SCAN+rVV10's value.", "zero_point_term_to_add_eV": {"r²SCAN+rVV10": -0.12}}, {"quantity": "saddle's energy from the gas", "definition": "The energy of the saddle less that of the reactants apart. It's negative where the saddle lies below the gas's level.", "eV": {"r²SCAN+rVV10": 0.47, "CCSD(T) on a cluster": 0.69, "HSE06-D3(BJ)": 0.43, "rev-vdW-DF2": 0.43, "RPBE": 1.7, "ωB97M-V": 0.59}, "agreement": "The slab's 4 methods with dispersion agree on the sign, and span 0.16 eV, or 34% of r²SCAN+rVV10's value. RPBE, without dispersion, has the same sign as r²SCAN+rVV10."}, {"quantity": "reverse barrier", "definition": "The energy of the saddle less that of the path's end.", "eV": {"r²SCAN+rVV10": 2.44, "CCSD(T) on a cluster": 2.72, "HSE06-D3(BJ)": 2.39, "rev-vdW-DF2": 2.27, "RPBE": 2.71, "ωB97M-V": 2.59}, "agreement": "The slab's 4 methods with dispersion span 0.32 eV, or 13% of r²SCAN+rVV10's value.", "zero_point_term_to_add_eV": {"r²SCAN+rVV10": -0.1}}, {"quantity": "largest rise", "definition": "Each method's own largest rise from one state to a later one, between the reactants and the products, among the states that it calculated. In r²SCAN+rVV10 it's from the adsorbed complex to the saddle.", "eV": {"r²SCAN+rVV10": 1.53, "CCSD(T) on a cluster": 1.75, "HSE06-D3(BJ)": 1.55, "rev-vdW-DF2": 1.42, "RPBE": 1.7, "ωB97M-V": 1.64}, "agreement": "The slab's 4 methods with dispersion span 0.22 eV, or 14% of r²SCAN+rVV10's value.", "zero_point_term_to_add_eV": {"r²SCAN+rVV10": -0.12}}, {"quantity": "adsorption energy", "definition": "The energy of the adsorbed complex less that of the reactants apart. It's negative where the gas binds, before it reacts. Only places near the reacting sites were searched.", "eV": {"r²SCAN+rVV10": -1.06, "CCSD(T) on a cluster": -1.06, "HSE06-D3(BJ)": -1.12, "rev-vdW-DF2": -0.99, "RPBE": 0.09, "ωB97M-V": -1.05}, "agreement": "The slab's 4 methods with dispersion agree on the sign, and span 0.13 eV, or 12% of r²SCAN+rVV10's value. RPBE, without dispersion, has the opposite sign to r²SCAN+rVV10."}, {"quantity": "reaction energy", "definition": "The energy of the products apart less that of the reactants apart. It's negative where the step releases energy. The surface after was relaxed from this path's end, and may not be in its lowest form.", "eV": {"r²SCAN+rVV10": -1.77, "CCSD(T) on a cluster": -1.83, "HSE06-D3(BJ)": -1.76, "rev-vdW-DF2": -1.67, "RPBE": -1.13, "ωB97M-V": -1.8}, "agreement": "The slab's 4 methods with dispersion agree on the sign, and span 0.13 eV, or 7% of r²SCAN+rVV10's value. RPBE, without dispersion, has the same sign as r²SCAN+rVV10."}, {"quantity": "reaction energy to the lowest product found", "definition": "The same equation's energy, to the lowest product of a separate search over sites and conformers, which a learned potential proposed and DFT relaxed. No path to that product was calculated. This case's series take this value. Its route or site, before it relaxed: at an OH bonded to one Si, with that group's own hydrogen. In it O92 is bonded to Si71 and Si102; Si102 is bonded to O92, N117, C111 and C107.", "eV": {"r²SCAN+rVV10": -2.13, "HSE06-D3(BJ)": -2.13, "rev-vdW-DF2": -2.04, "RPBE": -1.14, "ωB97M-V": -2.11}, "agreement": "The slab's 4 methods with dispersion agree on the sign, and span 0.09 eV, or 4% of r²SCAN+rVV10's value. RPBE, without dispersion, has the same sign as r²SCAN+rVV10."}, {"quantity": "reaction energy before anything leaves", "definition": "The energy of the path's end less that of the reactants apart.", "eV": {"r²SCAN+rVV10": -1.97, "CCSD(T) on a cluster": -2.03, "HSE06-D3(BJ)": -1.96, "rev-vdW-DF2": -1.84, "RPBE": -1.01, "ωB97M-V": -2.0}, "agreement": "The slab's 4 methods with dispersion agree on the sign, and span 0.16 eV, or 8% of r²SCAN+rVV10's value. RPBE, without dispersion, has the same sign as r²SCAN+rVV10."}, {"quantity": "desorption energy of what leaves", "definition": "The energy of the products apart less that of the path's end. It includes the surface's relaxation afterwards, and no barrier to it was searched for.", "eV": {"r²SCAN+rVV10": 0.21, "CCSD(T) on a cluster": 0.2, "HSE06-D3(BJ)": 0.2, "rev-vdW-DF2": 0.17, "RPBE": -0.12, "ωB97M-V": 0.2}, "agreement": "The slab's 4 methods with dispersion agree on the sign, and span 0.04 eV, or 19% of r²SCAN+rVV10's value. RPBE, without dispersion, has the opposite sign to r²SCAN+rVV10.", "zero_point_term_to_add_eV": {"r²SCAN+rVV10": -0.04}}], "rate_constants": {"about": "log₁₀ of rates in s⁻¹ over one saddle at one site, by harmonic transition-state theory. Each takes its method's energies, and r²SCAN+rVV10's quantum vibrations of the atoms that the zero-point terms cover, with those under 50 cm⁻¹ raised to that. The spread is that of the methods with dispersion. It isn't the whole error, since tunnelling, other paths, anharmonic motion and the other atoms' entropy are left out. None is given where a barrier is too low for the theory, or from a molecule that the method binds by under 3kT. They haven't been checked against measurements, and aren't rates of growth or etching.", "tables": [{"of": "From the adsorbed complex over the saddle. The molecule can desorb instead, so this doesn't rank gases by how readily they react.", "rates": [{"celsius": 100, "log10_per_second": {"r²SCAN+rVV10": -6.6, "CCSD(T) on a cluster": -9.5, "HSE06-D3(BJ)": -6.8, "rev-vdW-DF2": -5.1, "RPBE": null, "ωB97M-V": -8.0}, "spread_in_decades": 4.4}, {"celsius": 200, "log10_per_second": {"r²SCAN+rVV10": -2.5, "CCSD(T) on a cluster": -4.8, "HSE06-D3(BJ)": -2.7, "rev-vdW-DF2": -1.3, "RPBE": null, "ωB97M-V": -3.7}, "spread_in_decades": 3.5}, {"celsius": 300, "log10_per_second": {"r²SCAN+rVV10": 0.1, "CCSD(T) on a cluster": -1.7, "HSE06-D3(BJ)": 0.0, "rev-vdW-DF2": 1.1, "RPBE": null, "ωB97M-V": -0.8}, "spread_in_decades": 2.8}, {"celsius": 400, "log10_per_second": {"r²SCAN+rVV10": 2.0, "CCSD(T) on a cluster": 0.4, "HSE06-D3(BJ)": 1.9, "rev-vdW-DF2": 2.8, "RPBE": null, "ωB97M-V": 1.2}, "spread_in_decades": 2.4}]}, {"of": "Backwards from the path's end over the saddle. The molecule can desorb instead, so this doesn't rank gases by how readily they react.", "rates": [{"celsius": 100, "log10_per_second": {"r²SCAN+rVV10": -20.4, "CCSD(T) on a cluster": -24.1, "HSE06-D3(BJ)": -19.7, "rev-vdW-DF2": -18.1, "RPBE": null, "ωB97M-V": -22.4}, "spread_in_decades": 6.0}, {"celsius": 200, "log10_per_second": {"r²SCAN+rVV10": -13.8, "CCSD(T) on a cluster": -16.7, "HSE06-D3(BJ)": -13.3, "rev-vdW-DF2": -11.9, "RPBE": null, "ωB97M-V": -15.4}, "spread_in_decades": 4.8}, {"celsius": 300, "log10_per_second": {"r²SCAN+rVV10": -9.5, "CCSD(T) on a cluster": -11.9, "HSE06-D3(BJ)": -9.0, "rev-vdW-DF2": null, "RPBE": null, "ωB97M-V": -10.8}}]}]}, "states": {"about": "All of these are r²SCAN+rVV10's, unless a key names another method. An atom's number is its place in the cell, and a bonded neighbour is any atom within about 1.3 times the sum of the covalent radii, which at a saddle can be a mere contact. Energies count from the surface before the step, with any arriving gas far away. An imaginary wavenumber is from DFT's curvature along a direction that the optimiser's model gave, so its size is a lower limit. Stiff vibrations are the harmonic ones above 1300 cm⁻¹, of the atoms around the reacting bonds alone. A slab's gap and edges are those of the whole thin slab at its k-points, surface states and underside included, so they aren't the material's own. Where a molecule has no bound empty level, its LUMO is a state of its box. The dipole is the whole cell's, and is positive where its positive end is on top.", "in_order": [{"state": "the surface before the step", "is": "a minimum", "lengths_Å": {"O98–H99": 0.98}, "stiff_vibrations_per_cm": [3478], "bonded_neighbours_Å": {"O98": "H99 0.98, Si74 1.59", "H99": "O98 0.98"}, "bader_charges_e": {"O98": -1.49, "H99": 0.66}, "gap_eV": {"r²SCAN+rVV10": 6.22, "HSE06-D3(BJ)": 7.34}, "band_edges_from_the_vacuum_eV": {"r²SCAN+rVV10": {"highest_filled": -8.15, "lowest_empty": -1.93}, "HSE06-D3(BJ)": {"highest_filled": -9.09, "lowest_empty": -1.75}}, "dipole_e_Å": -0.49}, {"state": "the arriving gas", "is": "a molecule of SiC₇H₁₉N", "lengths_Å": {"Si102–C103": 1.88}, "bonded_neighbours_Å": {"Si102": "N117 1.73, C111 1.87, C107 1.87, C103 1.88", "C103": "H105 1.09, H104 1.09, H106 1.09, Si102 1.88"}, "bader_charges_e": {"Si102": 3.02, "C103": -0.72}, "homo_lumo_gap_eV": {"r²SCAN+rVV10": 4.64, "HSE06-D3(BJ)": 5.0}}, {"state": "the adsorbed complex", "is": "a minimum off the path, the lowest that was found with the gas whole, which may lie at another site", "energy_eV": -1.06, "lengths_Å": {"Si102–C103": 1.88, "N117–H101": 1.68, "Si102–H101": 2.66}, "bonded_neighbours_Å": {"H101": "O100 1.03", "Si102": "N117 1.77, C107 1.86, C111 1.87, C103 1.88", "C103": "H105 1.09, H106 1.09, H104 1.10, Si102 1.88", "N117": "C116 1.48, C118 1.48, Si102 1.77"}, "bader_charges_e": {"H101": 0.63, "Si102": 3.0, "C103": -0.74, "N117": -1.47, "sum over the atoms from the gas": 0.12}, "gap_eV": {"r²SCAN+rVV10": 4.58, "HSE06-D3(BJ)": 5.47}, "dipole_e_Å": -0.08}, {"state": "the path's start", "is": "a minimum", "energy_eV": -0.83, "lengths_Å": {"H99–C103": 2.3, "Si102–O98": 4.17, "O98–H99": 0.97, "Si102–C103": 1.89}}, {"state": "the saddle", "is": "a saddle", "energy_eV": 0.47, "lengths_Å": {"H99–C103": 1.26, "Si102–O98": 3.18, "O98–H99": 1.41, "Si102–C103": 2.12}, "angles_deg": {"O98–H99–C103": 156, "Si102–C103–H99": 71, "H99–O98–Si102": 31, "C103–Si102–O98": 55}, "imaginary_wavenumber_per_cm": 670, "bonded_neighbours_Å": {"O98": "Si74 1.58", "H99": "C103 1.26", "Si102": "N117 1.69, C111 1.84, C107 1.85, C103 2.12", "C103": "H105 1.09, H104 1.09, H106 1.10, H99 1.26, Si102 2.12"}, "bader_charges_e": {"O98": -1.53, "H99": 0.41, "Si102": 2.96, "C103": -0.64}, "gap_eV": {"r²SCAN+rVV10": 4.39, "HSE06-D3(BJ)": 5.27}, "dipole_e_Å": 0.12}, {"state": "the path's end", "is": "a minimum", "energy_eV": -1.97, "lengths_Å": {"H99–C103": 1.09, "Si102–O98": 1.71, "O98–H99": 4.02, "Si102–C103": 4.61}, "bonded_neighbours_Å": {"O98": "Si74 1.61, Si102 1.71", "H99": "C103 1.09", "Si102": "N117 1.70, O98 1.71, C111 1.86, C107 1.86", "C103": "H99 1.09, H104 1.09, H105 1.09, H106 1.09"}, "bader_charges_e": {"O98": -1.67, "H99": 0.01, "Si102": 3.1, "C103": -0.02}, "gap_eV": {"r²SCAN+rVV10": 3.84, "HSE06-D3(BJ)": 4.75}, "dipole_e_Å": -0.16}, {"state": "the surface after the step", "is": "a minimum", "lengths_Å": {"Si102–O98": 1.71}, "bonded_neighbours_Å": {"O98": "Si74 1.61, Si102 1.71", "Si102": "N117 1.70, O98 1.71, C111 1.86, C107 1.86"}, "bader_charges_e": {"O98": -1.67, "Si102": 3.1}, "gap_eV": {"r²SCAN+rVV10": 3.76, "HSE06-D3(BJ)": 4.66}, "band_edges_from_the_vacuum_eV": {"r²SCAN+rVV10": {"highest_filled": -5.36, "lowest_empty": -1.6}, "HSE06-D3(BJ)": {"highest_filled": -6.05, "lowest_empty": -1.39}}, "dipole_e_Å": -0.23}, {"state": "the leaving gas", "is": "a molecule of CH₄", "lengths_Å": {"H99–C103": 1.09}, "bonded_neighbours_Å": {"H99": "C103 1.09", "C103": "H105 1.09, H104 1.09, H99 1.09, H106 1.09"}, "bader_charges_e": {"H99": -0.01, "C103": 0.02}, "homo_lumo_gap_eV": {"r²SCAN+rVV10": 9.74, "HSE06-D3(BJ)": 10.18}}]}, "structures": {"about": "Positions in Å of the reacting groups and the atoms that hold them, with the vacuum along +z. The slab is periodic in its plane, so two bonded atoms may be printed a cell apart. The minima and saddles are r²SCAN+rVV10's.", "the path's start": "Si74 7.42 1.82 14.85; O98 7.30 2.79 16.15; H99 6.49 2.71 16.68; Si102 3.32 4.03 16.24; C103 4.33 2.96 17.43; H104 3.74 2.67 18.30; H105 5.19 3.51 17.81; H106 4.65 2.02 16.96; C107 1.81 2.98 15.81; H108 1.29 2.72 16.73; H109 1.12 3.53 15.16; H110 2.13 2.06 15.31; C111 4.36 4.38 14.73; H112 3.87 5.08 14.04; H113 4.55 3.46 14.18; H114 5.32 4.82 15.00; C115 1.21 6.55 18.58; C116 2.14 5.39 18.27; N117 2.83 5.51 16.98; C118 3.56 6.75 16.77; C119 4.70 7.00 17.76; H120 0.66 6.34 19.50; H121 1.75 7.48 18.74; H122 0.49 6.70 17.78; H123 2.86 5.28 19.10; H124 1.55 4.47 18.25; H125 3.96 6.75 15.76; H126 2.86 7.59 16.82; H127 4.34 7.05 18.79; H128 5.45 6.21 17.70; H129 5.20 7.94 17.54", "the saddle": "Si74 7.37 1.92 14.88; O98 7.28 2.95 16.07; H99 6.45 3.76 16.88; Si102 4.47 4.35 16.56; C103 6.19 4.62 17.76; H104 5.56 4.46 18.64; H105 6.29 5.67 17.51; H106 7.19 4.31 18.09; C107 3.98 2.58 16.81; H108 3.71 2.38 17.85; H109 3.10 2.37 16.19; H110 4.77 1.90 16.51; C111 4.84 4.89 14.84; H112 3.91 4.85 14.26; H113 5.57 4.25 14.35; H114 5.21 5.92 14.81; C115 1.33 4.71 18.48; C116 2.79 5.11 18.61; N117 3.40 5.42 17.32; C118 3.21 6.81 16.88; C119 4.18 7.81 17.49; H120 0.88 4.53 19.46; H121 0.74 5.48 17.97; H122 1.24 3.79 17.88; H123 2.88 5.99 19.26; H124 3.34 4.31 19.10; H125 3.29 6.84 15.79; H126 2.18 7.09 17.11; H127 4.18 7.75 18.58; H128 5.20 7.63 17.14; H129 3.91 8.83 17.20", "the path's end": "Si74 7.36 1.87 14.85; O98 7.13 2.83 16.12; H99 10.14 2.17 18.70; Si102 5.76 3.30 17.02; C103 10.25 3.02 18.03; H104 9.92 3.93 18.54; H105 9.61 2.88 17.16; H106 11.29 3.15 17.74; C107 4.95 1.72 17.59; H108 4.23 1.93 18.39; H109 4.42 1.24 16.77; H110 5.67 1.00 17.97; C111 4.70 4.26 15.83; H112 3.79 4.63 16.30; H113 4.40 3.60 15.00; H114 5.23 5.11 15.39; C115 5.81 3.97 20.78; C116 6.69 3.63 19.58; N117 6.26 4.25 18.34; C118 6.25 5.72 18.32; C119 7.60 6.34 18.66; H120 6.14 3.43 21.66; H121 5.84 5.03 21.01; H122 4.77 3.69 20.57; H123 7.73 3.91 19.80; H124 6.71 2.55 19.44; H125 5.95 6.05 17.33; H126 5.50 6.10 19.02; H127 7.91 6.14 19.69; H128 8.38 5.97 17.99; H129 7.54 7.43 18.54"}, "run_times": ["search for the step's paths with the learned potential PET-MAD and D3(BJ) (129 atoms): 4,500 s on 16 vCPUs (Intel Xeon).", "first guesses at the step's saddles with the learned potential PET-MAD and D3(BJ) (129 atoms): 440 s on 16 vCPUs (AMD EPYC).", "searches for saddles and their ends with a learned potential, and not DFT, 3 runs (129 atoms): 54 to 355 s each on one shared H100.", "turning groups about their bonds, with no energies: 2 s on 4 vCPUs (Intel Xeon).", "relaxations with a learned potential, and not DFT, 2 runs (124 to 129 atoms): 46 to 50 s each on one shared H100.", "checks of the proposed structures with the learned potential PET-MAD and D3(BJ), 2 runs (129 atoms): 61 to 224 s each on 8 vCPUs (Intel Xeon).", "r²SCAN+rVV10 relaxation in our DFT code, with the learned potential PET-MAD choosing the steps, 10 runs (101 to 129 atoms): 30 to 139 s each on 16 vCPUs (AMD EPYC, AMD EPYC 9755, Intel Xeon).", "r²SCAN+rVV10 single point in our DFT code, with a search for lower electronic states, 13 runs (101 to 129 atoms): 40 to 122 s each on 16 vCPUs (AMD EPYC, Intel Xeon).", "r²SCAN+rVV10 relaxation of a molecule in our DFT code, with the learned potential PET-MAD choosing the steps, 3 runs (5 to 28 atoms): 16 to 74 s each on 8 vCPUs (AMD EPYC, AMD EPYC 9755).", "r²SCAN+rVV10 single point of a molecule in our DFT code, with a search for lower electronic states, 3 runs (5 to 28 atoms): 15 to 45 s each on 8 vCPUs (AMD EPYC, AMD EPYC 9755).", "r²SCAN+rVV10 search for saddles and their ends in our DFT code, with the learned potential PET-MAD choosing the steps (129 atoms): 920 s on 16 vCPUs (AMD EPYC).", "search for the lowest product with the learned potential PET-MAD and D3(BJ) (129 atoms): 673 s on 16 vCPUs (Intel Xeon).", "rev-vdW-DF2 single point in our DFT code, with a search for lower electronic states, 2 runs (101 to 124 atoms): 30 to 48 s each on 16 vCPUs (AMD EPYC).", "RPBE single point in our DFT code, with a search for lower electronic states, 2 runs (101 to 124 atoms): 18 to 24 s each on 16 vCPUs (AMD EPYC).", "HSE06-D3(BJ) single point in our DFT code, with a search for lower electronic states (124 atoms): 159 s on 16 vCPUs (AMD EPYC).", "ωB97M-V single point in our DFT code, with a search for lower electronic states (124 atoms): 628 s on 16 vCPUs (AMD EPYC).", "rev-vdW-DF2 single point of a molecule in our DFT code, with a search for lower electronic states, 2 runs (5 to 28 atoms): 13 to 60 s each on 8 vCPUs (AMD EPYC).", "RPBE single point of a molecule in our DFT code, with a search for lower electronic states, 2 runs (5 to 28 atoms): 7 to 25 s each on 8 vCPUs (AMD EPYC).", "HSE06-D3(BJ) single point of a molecule in our DFT code, with a search for lower electronic states (28 atoms): 13 s on one H200.", "ωB97M-V single point of a molecule in our DFT code, with a search for lower electronic states (28 atoms): 16 s on one H200.", "HSE06-D3(BJ) single point of a molecule in our DFT code, with a search for lower electronic states (5 atoms): 13 s on 8 vCPUs (AMD EPYC).", "ωB97M-V single point of a molecule in our DFT code, with a search for lower electronic states (5 atoms): 31 s on 8 vCPUs (AMD EPYC).", "HSE06-D3(BJ) single point in our DFT code, with a search for lower electronic states (101 atoms): 15 s on one H200.", "ωB97M-V single point in our DFT code, with a search for lower electronic states (101 atoms): 30 s on one H200.", "rev-vdW-DF2 single points on 4 structures in our DFT code, with a search for lower electronic states (129 atoms): 241 s on 16 vCPUs (AMD EPYC).", "RPBE single points on 4 structures in our DFT code, with a search for lower electronic states (129 atoms): 185 s on 16 vCPUs (AMD EPYC 9755).", "HSE06-D3(BJ) single points on 4 structures in our DFT code, with a search for lower electronic states (129 atoms): 1,116 s on 16 vCPUs (Intel Xeon).", "ωB97M-V single points on 4 structures in our DFT code, with a search for lower electronic states (129 atoms): 4,734 s on 16 vCPUs (AMD EPYC 9755).", "r²SCAN+rVV10 force constants by finite differences in our DFT code, 5 runs (101 to 129 atoms): 187 to 3,247 s each on 16 vCPUs (AMD EPYC, Intel Xeon).", "r²SCAN+rVV10 force constants by finite differences in our DFT code, 2 runs (5 to 28 atoms): 55 to 962 s each on 8 vCPUs (AMD EPYC).", "single points of a molecule or a capped cluster in HSE06-D3(BJ), ωB97M-V, r²SCAN+rVV10, in a triple-zeta basis, in our DFT code, 7 runs (5 to 34 atoms): 7 to 115 s each on 8 vCPUs (AMD EPYC, Intel Xeon).", "CCSD(T) of a molecule or a capped cluster in a triple-zeta basis, with MP2 in a quadruple-zeta one, in our DFT code, 2 runs (5 to 6 atoms): 7 s each on 8 vCPUs (AMD EPYC).", "CCSD(T) of a molecule or a capped cluster in a triple-zeta basis, with MP2 in a quadruple-zeta one, in our DFT code (28 atoms): 304 s on 16 vCPUs (AMD EPYC).", "CCSD(T) of a molecule or a capped cluster in a triple-zeta basis, with MP2 in a quadruple-zeta one, in our DFT code, 4 runs (29 to 34 atoms): 236 to 587 s each on 32 vCPUs (AMD EPYC 9755, Intel Xeon)."]}